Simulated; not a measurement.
{"film": "organosilicate glass (SiCOH) with one methyl group to each Si", "guest": "Na", "charge": "0", "method": "Plane-wave PAW DFT in our DFT code, at Γ, in fixed periodic cells with one added atom of the guest. Many starts were proposed by a learned potential, and r²SCAN found every structure here, with a cutoff of 330 eV, coarse grids and a held total spin. Energies are single points at those structures, with a free spin and the program's search for lower electronic states, in r²SCAN, r²SCAN+rVV10 and PBEsol at 570 eV, and in HSE06 and DD-PBE0 at 510 eV. (The cutoffs are smooth, and the program's warnings quote their upper ends, 10% higher.) Another method may prefer another site, spin or path than r²SCAN's. DD-PBE0 is PBE0 with 1/ε∞ of exact exchange, here 0.47. A full shell with a wide gap was tested for a magnetic state only in r²SCAN. There is no spin–orbit coupling, and no thermal or zero-point term. A cell's highest filled and lowest empty Kohn–Sham levels are given where they lie at the guest, shifted for its images, which can put them outside the gap.", "cells": "The film is modelled by 5 periodic cells, with no surface, which were chosen from 12 for a low energy and a wide gap. Each was built from chosen groups, with no dangling bond, by Wooten, Winer and Weaire's bond switching on our own rough springs, at a chosen 1.3 g/cm³, so its chemistry is assumed, and a deposited film has more defects. The learned potential PET-MAD-S 1.6 then relaxed each, with or without a brief anneal, and kept whichever of 70 or more local disturbances lowered it, and r²SCAN+rVV10 relaxed it to zero stress. This record uses 3 of them.", "check_against_measurements": "This film and charge haven't been checked. In the method's main check, which it missed, singly charged ions' barriers in SiO₂ and As₂Se₃ were about a quarter too low. Six looser comparisons were from 56% too low to 31% too high, and four disputed or doubtful measurements were missed by factors of 2 to 9.", "known_errors": "Cells' barriers scatter by a median 21% of their mean. A missed chain leaves a barrier too high, and a missed site too low. Searched twice as hard from another seed, 11 barriers under 2.8 eV moved by a mean of 7% (37% at worst). Higher ones are usually too high: 11 moved by a mean of 12% (39% at worst), mostly downwards. The RPA, at r²SCAN's structures, differed from 113 full shells' barriers by a mean of 4%, and VASP's r²SCAN from 14 barriers by 1%. In cells four times as large, 9 barriers at charge +1 moved by a mean of 1.4%, and 3 other saddles weren't found again. Real films have rarer and deeper traps, and other defects, than a few small cells do.", "film_alone": {"atoms_in_a_cell": {"Si": 22, "C": 22, "O": 33, "H": 66}, "density_g_per_cm3": 1.5, "r²SCAN_permittivity_at_Γ_as_a_median_of_three_cells": {"static": 3.07, "optical": 2.14}, "gap_at_Γ_eV": {"r²SCAN": 6.06, "r²SCAN+rVV10": 5.91, "PBEsol": 5.47, "HSE06": 6.88, "DD-PBE0": 9.55}}, "definitions": "A cell's barrier is the highest top on the lowest chain of hops found that takes the guest from its lowest site to a site at least 10 Å away, and counts from the lowest site. The search, in r²SCAN, pulled the guest from the low sites in many directions, ran elastic bands between some of them, converged the saddles that mattered, and relaxed to both sides of each. The other methods were run only at the first site and r²SCAN's one or two highest tops, so they can miss their own highest. It's that atom's own barrier, with no field and no other defect. The charge is the whole cell's, and the barrier has no correction for its images. The film's strain energy is that of its atoms as they stand, with the guest taken away, over the untouched film. Its lasting change compares the last site with the first, each emptied and relaxed. Two of the film's atoms count as bonded up to 0.33 Å over their covalent radii's sum, unless both are Si, Ge, B or P and they share two or more N, O or C neighbours. A bond is listed as broken or made only if their distance also changes by over 0.5 Å, and a metal's contacts with metals, Si or Ge aren't listed.", "this_charge's_mean_energy_over_the_stablest_at_mid-gap_eV": {"r²SCAN": 2.09, "HSE06": 2.36}, "mean_barrier_eV": {"r²SCAN": 0.57, "r²SCAN+rVV10": 0.56, "PBEsol": 0.51, "HSE06": 0.61, "DD-PBE0": 0.68}, "methods_spread_percent_of_r²SCAN's": 30, "methods_agree_on_the_cells'_order": false, "rates": {"about": "log₁₀ of the rate a second of such a move, from each method's mean barrier, with an assumed prefactor of 10¹³ a second, no field, and the film and the charge unchanged. An error of 0.2 eV is 1.5 powers of ten at 400 °C.", "100 °C": {"r²SCAN": 5.3, "r²SCAN+rVV10": 5.4, "PBEsol": 6.1, "HSE06": 4.8, "DD-PBE0": 3.8, "r²SCAN's_slowest_and_fastest_cells": [2.5, 7.3]}, "400 °C": {"r²SCAN": 8.7, "r²SCAN+rVV10": 8.8, "PBEsol": 9.2, "HSE06": 8.4, "DD-PBE0": 7.9, "r²SCAN's_slowest_and_fastest_cells": [7.2, 9.8]}}, "by_cell": {"cell 1": {"search": "99 pulls and 5 bands met 35 sites and 12 converged saddles, in 4,816 force calls, of which the last 3,742 gained little or nothing.", "barrier_eV": {"r²SCAN": 0.51, "r²SCAN+rVV10": 0.51, "PBEsol": 0.47, "HSE06": 0.44, "DD-PBE0": 0.42}, "r²SCAN": {"lowest_site": {"film's_bonds_changed": "none", "neighbours_Å": "O 2.43, O 2.57, O 2.64", "guest's_Bader_charge_e": 0.49, "cell's_moment_μB": 1.0, "guest's_Hirshfeld_moment_μB": 0.33, "film's_strain_energy_eV": 0.14, "atoms_within_3.6_Å_of_the_guest_xyz": "O 1.55 -1.16 -1.48; O 1.90 1.27 1.17; O 1.74 1.39 -1.41; H -1.22 -1.99 1.89; Si 2.04 2.31 -0.09; Si 2.33 0.09 -2.19; H -2.35 -1.87 -1.15; O 0.67 -3.20 -0.14; H -2.43 1.64 1.56; O 1.97 -2.01 1.81; H -0.41 1.07 3.18; Si 1.33 -2.78 -1.56; O 0.82 3.37 0.00"}, "highest_top": {"distance_from_the_lowest_site_Å": 8.9, "film's_bonds_changed_since_then": "none", "neighbours_Å": "none (the nearest is H at 2.58)", "guest's_Bader_charge_e": 0.42, "cell's_moment_μB": 1.0, "guest's_Hirshfeld_moment_μB": 0.43, "film's_strain_energy_eV": 0.16, "atoms_within_3.6_Å_of_the_guest_xyz": "H -0.25 2.20 -1.33; H -0.16 0.92 -2.57; H 1.85 -1.57 1.27; H -1.73 0.95 1.95; H 0.55 -1.52 -2.33; C 0.13 1.94 -2.32; H -0.35 -2.04 2.31; H 1.22 1.99 -2.29; H 2.81 -0.16 1.69; H -1.61 3.07 0.23; C 2.81 -1.25 1.67; H -2.92 1.86 -0.94; C 0.87 -2.57 -2.36"}, "hops": [{"top_eV": 0.08, "neighbours_at_the_top_Å": "O 2.44, O 2.54, O 2.63", "next_site_eV": 0.0, "neighbours_there_Å": "O 2.42, O 2.49, O 2.71", "guest_moves_Å": 0.3, "film's_largest_move_Å": 1.8}, {"top_eV": 0.48, "neighbours_at_the_top_Å": "H 2.53", "next_site_eV": 0.15, "neighbours_there_Å": "O 2.46, O 2.54", "guest_moves_Å": 6.6, "film's_largest_move_Å": 1.4, "lesser_sites_passed": 2}, {"top_eV": 0.51, "neighbours_at_the_top_Å": "none (the nearest is H at 2.58)", "next_site_eV": 0.27, "neighbours_there_Å": "O 2.46", "guest_moves_Å": 4.4, "film's_largest_move_Å": 1.0}], "film's_bonds_changed_at_the_end": "none", "lasting_change_in_the_film_eV": 0.0}}, "cell 2": {"search": "106 pulls and 3 bands met 58 sites and 9 converged saddles, in 6,488 force calls, of which the last 3,856 gained little or nothing.", "barrier_eV": {"r²SCAN": 0.78, "r²SCAN+rVV10": 0.76, "PBEsol": 0.68, "HSE06": 0.89, "DD-PBE0": 0.98}, "r²SCAN": {"lowest_site": {"film's_bonds_changed": "none", "neighbours_Å": "O 2.46, H 2.48, O 2.60", "guest's_Bader_charge_e": 0.46, "cell's_moment_μB": 1.0, "guest's_Hirshfeld_moment_μB": 0.34, "film's_strain_energy_eV": 0.15, "atoms_within_3.6_Å_of_the_guest_xyz": "O -0.30 0.75 -2.32; H -0.82 -2.32 -0.30; O 1.64 -0.87 -1.82; H -1.85 -1.52 -1.52; H -1.33 2.11 1.34; H 0.10 2.79 0.53; C -1.62 -2.47 -1.04; C -0.46 2.75 1.47; H 0.18 2.27 2.22; Si 0.96 -0.03 -3.05; H -2.77 1.65 -0.86; H 2.76 -1.63 1.09; Si 3.17 -0.82 -1.21; H 0.92 -3.23 0.99; O 3.43 0.73 -0.82"}, "highest_top": {"distance_from_the_lowest_site_Å": 7.9, "film's_bonds_changed_since_then": "none", "neighbours_Å": "H 2.24, O 2.32, H 2.32, H 2.44, O 2.48, O 2.71", "guest's_Bader_charge_e": 0.73, "cell's_moment_μB": 1.0, "guest's_Hirshfeld_moment_μB": 0.14, "film's_strain_energy_eV": 0.33, "atoms_within_3.6_Å_of_the_guest_xyz": "H 1.91 0.29 1.13; O -0.43 0.06 -2.28; H 0.56 1.15 1.94; H -1.54 0.70 1.75; O -2.15 -1.01 -0.72; C 1.37 0.44 2.08; H 0.98 -0.52 2.41; O 1.41 1.74 -1.53; Si -1.58 -1.11 -2.25; C -2.53 0.86 1.31; H 0.06 -2.64 1.40; H -2.47 1.68 0.60; Si 0.89 0.85 -2.79; Si -3.14 -0.72 0.56; H 2.30 -2.26 0.57; Si 1.12 3.24 -0.89; O -0.50 3.41 -0.88; O 1.63 3.14 0.64"}, "hops": [{"top_eV": 0.65, "neighbours_at_the_top_Å": "H 2.38, H 2.40, H 2.44", "next_site_eV": 0.14, "neighbours_there_Å": "O 2.43, O 2.49", "guest_moves_Å": 6.3, "film's_largest_move_Å": 3.4, "lesser_sites_passed": 2}, {"top_eV": 0.78, "neighbours_at_the_top_Å": "H 2.24, O 2.32, H 2.32, H 2.44, O 2.48, O 2.71", "next_site_eV": 0.24, "neighbours_there_Å": "O 2.46, O 2.49", "guest_moves_Å": 8.5, "film's_largest_move_Å": 2.2, "lesser_sites_passed": 1}], "film's_bonds_changed_at_the_end": "none", "lasting_change_in_the_film_eV": 0.0}}, "cell 3": {"search": "151 pulls and 7 bands met 34 sites and 9 converged saddles, in 4,617 force calls, of which the last 3,767 gained little or nothing.", "barrier_eV": {"r²SCAN": 0.43, "r²SCAN+rVV10": 0.42, "PBEsol": 0.39, "HSE06": 0.51, "DD-PBE0": 0.64}, "r²SCAN": {"lowest_site": {"film's_bonds_changed": "none", "neighbours_Å": "O 2.48", "guest's_Bader_charge_e": 0.37, "cell's_moment_μB": 1.0, "guest's_Hirshfeld_moment_μB": 0.44, "film's_strain_energy_eV": 0.09, "atoms_within_3.6_Å_of_the_guest_xyz": "O -1.72 0.64 -1.66; H -2.19 -0.83 1.34; H 0.29 -2.94 -1.14; H 2.71 -0.73 -1.57; H 0.45 2.86 -1.51; Si -0.88 1.35 -2.91; O 0.30 0.31 -3.32; H 2.40 -1.80 1.89; H -2.91 1.89 0.92"}, "highest_top": {"distance_from_the_lowest_site_Å": 3.0, "film's_bonds_changed_since_then": "none", "neighbours_Å": "none (the nearest is H at 2.62)", "guest's_Bader_charge_e": 0.38, "cell's_moment_μB": 1.0, "guest's_Hirshfeld_moment_μB": 0.46, "film's_strain_energy_eV": 0.25, "atoms_within_3.6_Å_of_the_guest_xyz": "H 2.15 0.68 -1.34; H 2.47 0.95 0.39; H -2.25 1.46 -0.56; H -0.34 -1.33 2.43; C 2.59 1.36 -0.61; H 0.00 0.31 -2.99; O 0.31 3.08 -0.43; H -3.27 -0.66 -0.85; C -2.42 2.51 -0.33"}, "hops": [{"top_eV": 0.43, "neighbours_at_the_top_Å": "none (the nearest is H at 2.62)", "next_site_eV": 0.29, "neighbours_there_Å": "O 2.41, O 2.43", "guest_moves_Å": 6.7, "film's_largest_move_Å": 2.0, "lesser_sites_passed": 1}, {"top_eV": 0.39, "neighbours_at_the_top_Å": "O 2.34, O 2.36, O 2.59", "next_site_eV": 0.09, "neighbours_there_Å": "O 2.57", "guest_moves_Å": 5.9, "film's_largest_move_Å": 1.9, "lesser_sites_passed": 4}], "film's_bonds_changed_at_the_end": "none", "lasting_change_in_the_film_eV": 0.0}}}, "doubts": ["Some of these results are doubtful; see the notes after them."], "notes_on_the_results": {"doubts": ["At the highest top in cell 2, in r²SCAN, r²SCAN+rVV10, PBEsol and HSE06, an electron lies in the film, away from the guest."]}, "run_times": ["further relaxations at one charge, in r²SCAN at the searches' cutoff, in our DFT code, 3 runs (144 atoms): 73 to 81 s each on one H200.", "a stretch of the search for hops, in r²SCAN at the searches' cutoff, in our DFT code, 3 runs (144 atoms): 777 to 989 s each on one H200.", "single points in r²SCAN, with the search for lower states, in our DFT code, 6 runs (143 to 144 atoms): 112 to 373 s each on 8 vCPUs (AMD EPYC, Intel Xeon).", "single points in r²SCAN, then r²SCAN+rVV10, then PBEsol, with the search for lower states, in our DFT code, 9 runs (144 atoms): 142 to 203 s each on 8 vCPUs (AMD EPYC, Intel Xeon).", "single points in HSE06, then DD-PBE0, with the search for lower states, in our DFT code, 9 runs (144 atoms): 21 to 32 s each on one H200.", "relaxations of the film with the guest taken out, in r²SCAN at the searches' cutoff, in our DFT code, 3 runs (143 atoms): 191 to 307 s each on 4 vCPUs (Intel Xeon)."]}